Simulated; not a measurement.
{"formula": "La4SnAsTe2", "space_group": "P2/m", "property": "optical response and colour of a metal", "method": {"name": "r²SCAN+rVV10", "program": "dft", "known_error": "In our tests on 21 metals, its reflectance near 633 nm missed the measured one by 4 percentage points in the median, but by 19 to 28 in copper, TiN and AuAl₂, and in an earlier test by 38 in VN."}, "notes": ["The spectrum is that of independent particles, without local fields or spin–orbit coupling. The free electrons' damping isn't calculated, but taken as 0.1 eV. The transitions between bands are smeared by 0.1 eV, and their lifetimes, which would smooth peaks and dips, are left out.", "A reflectance is a flat surface's at normal incidence, and the colour is that of its mirror reflection in daylight. They and ε are means over polarisations. The film is free-standing and has that mean ε, and the sunlight is AM1.5G. The sphere is far smaller than the wavelength, and a value for a range is a mean over photon energy.", "r²SCAN+rVV10 misplaces the f levels of La, so the transitions from or to them are unreliable.", "The lowest plasmon is taken as the first energy at which ε₁ rises through zero with an ε₂ under 2, or under 5 if that zero is sharp. The strongest peak of energy loss can lie far higher. Over 8 eV ε₁ often grazes zero, so the plasmon can be many eV wide, and another zero could have counted. Its energy hasn't been tested against measurement."], "structure": {"cell": {"a": 7.849, "b": 4.535, "c": 7.916, "beta": 109.33}, "sites": [["La", "2m", 0.2626, 0, 0.7709], ["La", "2n", 0.2512, 0.5, 0.2351], ["Sn", "1a", 0, 0, 0], ["As", "1e", 0.5, 0.5, 0], ["Te", "1f", 0, 0.5, 0.5], ["Te", "1g", 0.5, 0, 0.5]], "relaxed_in": "r²SCAN+rVV10", "starting_structure": "a calculated one from the Alexandria database"}, "values": {"unscreened_plasma_energy_of_free_electrons_eV": 3.02, "least_unscreened_plasma_energy_over_polarisations_eV": 2.95, "polarisation_of_plasmon_and_onset": "none, as they are those of the mean ε", "lowest_plasmon_eV": 13.73, "interband_onset_eV": null, "reflectance_percent": {"450 nm": 34, "550 nm": 33, "633 nm": 30, "650 nm": 30}, "permittivity_at_633_nm": {"ε1": 6.7, "ε2": 6.7}, "interband_ε2": {"0.5 eV": 1.5, "0.75 eV": 1.7, "1 eV": 3.9, "1.25 eV": 7.6, "1.5 eV": 8.1, "2 eV": 6.5, "3 eV": 8.1, "5 eV": 9.0}, "colour_CIELAB": {"L*": 64, "a*": -3, "b*": -2, "C*": 4}, "sunlight_absorbed_by_an_opaque_piece_percent": 66, "daylight_through_a_10_nm_film_percent": 46, "width_of_hyperbolic_range_eV": 0.0, "absorption_of_a_small_sphere_in_water_um2_per_um3": {"400 to 700 nm": 13, "700 to 1350 nm": 6.3}, "mean_interband_ε2_from_800_to_2500_nm": 4.6}, "ground_state": {"method": "r²SCAN+rVV10", "program": "dft", "energy_above_hull_meV_per_atom": 12, "magnetic_order": "none"}, "notes_on_the_results": {"notes": ["The free electrons' plasma energy is 3.02 eV (3.1 at 20° from a, 3.0 along b and 3.0 at 40° from c). The mean ε₁ first rises through zero at 0.80 eV, but with an ε₂ of 3.7 that is too damped to count as a plasmon. With such a loss a zero counts only if its width is under a fifth of its energy, and this one's width is 0.17 eV, which depends on the assumed damping. The lowest zero that is sharp, or has little loss, is the plasmon at 13.73 eV.", "Up to 8 eV, the mean ε₂ of the transitions between bands has local peaks of 8.2 at 1.4 eV, 9.0 at 2.6 eV, 9.6 at 4.8 eV and 8.7 at 6.0 eV. It is already over 1 at 0.3 eV, the lowest energy that is looked at, so no onset is given. A clear window, in which it stays under 1 just above the plasmon, is looked for only where the plasmon lies under 5 eV.", "Between 0.5 and 5 eV, a small sphere of it in water absorbs with its most prominent peak at 0.74 eV, where its cross-section for each volume is 21 μm² per μm³ and ε is −3.6 + 3.0i for the polarisation that absorbs most. By 5 eV that cross-section has risen further, to 48. The sphere's plasmon needs ε₁ near −3.5 and a small ε₂.", "From 5.24 eV to 5.59 eV, ε₁ is negative for one polarisation and positive for another. But to count as hyperbolic it has to be larger in size than ε₂ in both, and no such range is 0.05 eV wide. Within that stretch it comes nearest at 5.40 eV, where ε is −0.28 + 7.8i nearly perpendicular to the ab plane and 0.66 + 7.2i at 8° from a."]}, "run_times": {"this_property": ["r²SCAN+rVV10 single point with independent-particle optics (8 atoms, 240 k-points, 120-point k-mesh for the optics, 174 bands, k·p interpolation between the k-points): 57 s on 16 vCPUs (AMD EPYC)."]}}